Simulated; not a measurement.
{"formula": "PdCu", "space_group": "Pm-3m", "property": "core-level shift in X-ray photoemission", "of": {"line": "Pd 3d", "reference": "palladium, in space group 225"}, "method": {"name": "r²SCAN without spin–orbit coupling, with a core electron lifted to the Fermi level on one atom in a supercell of 32 atoms, and the valence electrons relaxed (ΔSCF). Our own script subtracts the reference crystal's result", "program": "VASP 6.6.1", "known_error": "In our tests on 43 lines of metals it missed the measured shifts by 0.3 eV on average, and Pd's and Pt's in intermetallics were about 0.6 too high."}, "notes": ["A positive shift is a higher binding energy than the reference's. The initial-state part is from the level's depth in the ground state, and the screening part is positive where the hole is screened less well than in the reference. Satellites, vibrations and surfaces are left out.", "The level's depth is from the crystal's own cell, and the screening part from two runs of the supercell with the same settings, with the hole and without. There the hole's atom is a species of its own, and the others may have softer PAW files.", "The reference was calculated at its measured structure."], "caution": "The crystal's structure or ground state is in some doubt; see the notes after the results.", "structure": {"cell": {"a": 2.98}, "sites": [["Pd", "1a", 0, 0, 0], ["Cu", "1b", 0.5, 0.5, 0.5]], "relaxed_in": "r²SCAN", "starting_structure": "a measured one from the Crystallography Open Database"}, "values": {"binding_energy_from_the_fermi_level_eV": 335.36, "binding_energy_shift_eV": 0.28, "initial_state_part_eV": -0.29, "screening_part_eV": 0.57, "counted_from": "the Fermi level", "reference_counted_from": "the Fermi level"}, "ground_state": {"method": "r²SCAN", "program": "our DFT code", "energy_above_hull_meV_per_atom": 0, "magnetic_order": "none"}, "notes_on_the_results": {"notes": ["The remaining notes are on the crystal's structure and ground state.", "Learned potentials relaxed some other structures of this formula and put them higher, and DFT didn't calculate them, so one may still be lower."]}, "run_times": {"this_property": ["VASP, r²SCAN ground state with its core levels, 2 runs: 15 s (1 atom, 24×24×24 k-mesh) and 20 s (2 atoms, 8,788 k-points) on 16 vCPUs (AMD EPYC).", "VASP, r²SCAN ΔSCF core-level binding energy from a ground state and a core-hole run, 2 runs (4×4×4 k-mesh): 4.4 min (32 atoms) and 4.9 min (27 atoms) on 16 vCPUs (AMD EPYC).", "Together these used 2.6 vCPU-hours.", "Its runs, timed or not, include those on its reference."]}}